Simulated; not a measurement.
{"formula": "Ti2FePt", "space_group": "P4/mmm", "property": "magnetic moments under pressure", "method": {"name": "r²SCAN, from cells of slightly less and more volume with the shape and atoms relaxed, at 0 K", "program": "dft", "known_error": "In our tests of r²SCAN on three strongly magnetic metals, the net moment's fall with pressure was within 12% of the measured one in two of them, but three times too small in YFe₂, and in 29 crystals whose d ln m/d ln V was 1 or more, another meta-GGA found no magnetic order in half, and typically differed by a factor of two in the rest."}, "notes": ["The values leave out spin–orbit coupling.", "The remaining notes are on the crystal's structure and ground state.", "r²SCAN puts the magnetic metals Cr, Fe and Co too low in energy beside many of their compounds, so one that has been made can seem unstable, most of all where that element is among its competing phases.", "r²SCAN can give a metal moments that are too large, or that the real one lacks, and can choose the wrong order."], "structure": {"cell": {"a": 3.034, "c": 6.354}, "sites": [["Ti", "2g", 0, 0, 0.2303], ["Fe", "1c", 0.5, 0.5, 0], ["Pt", "1d", 0.5, 0.5, 0.5]], "relaxed_in": "r²SCAN", "starting_structure": "a calculated one from the Alexandria database"}, "values": {"log_moment_slope_with_log_volume": 1.97, "hydrostatic_bulk_modulus_GPa": 165}, "ground_state": {"method": "r²SCAN", "program": "dft", "energy_above_hull_meV_per_atom": 40, "magnetic_order": "antiferromagnetic"}, "notes_on_the_results": {"notes": ["With 2% less and more volume (steps of 0.02 in ln V), and the shape and atoms relaxed, in the same magnetic order, the pressure changes by +3.46 and −3.15 GPa, which is a bulk modulus of 165 GPa. Each 1% of volume changes a by 0.40% and c by 0.19%.", "The integral of the spin density's size, which is 0.91 μB per atom, changes by −3.94% when squeezed and by +3.95% when stretched, so d ln m/d ln V is 1.97."]}, "run_times": {"this_property": ["r²SCAN relaxation in a fixed cell, 7 runs (8 atoms, 768 k-points, spin-polarised): from 16 s (1 step) to 45 s (3 steps) on 16 vCPUs (Intel Xeon), summing to 3.7 min."]}}